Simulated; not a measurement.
{"series": "The Lu–Pt system: Hall coefficients", "what_changes": "the structure, and the share of Pt where the formulas differ", "about": "These values are gathered from the members' own records, and the series may have further members that aren't given here. A pair of members is compared in the methods that have both. The methods disagree on it if two put it in opposite orders, each by more than any stated margin, and it's otherwise too close to tell if one is within that margin. Signs are counted likewise. A percentage is null where the mean size is within the margin. Agreement between methods doesn't show that they're right.", "quantities": [{"quantity": "the mean weak-field Hall coefficient at 295 K, for equal mean free paths, in 1e-10 m³/C", "methods_and_checks": ["Plane-wave PAW DFT, on perfect crystals at zero pressure, some of which may really be disordered, or stable only at another pressure or temperature. The main method is r²SCAN. Every method takes the main one's 0 K lattice. The transport is semiclassical, and the scattering isn't calculated: all states are assumed to have equal paths. The mean is a third of the Hall tensor's trace, and is negative for electrons. Our Hall coefficients missed their lab check, which was fixed beforehand for equal paths. In 15 nonmagnetic compounds at room temperature, two of them silicides and none an aluminide, the main method's differed from the measured ones by a median 59%, with one sign wrong, and 5 of 14 elements' signs were wrong too. For equal times the compounds' differed by 57%, with no sign wrong. With the phonons' own scattering they differed by 39%, with no sign wrong, in the 14 that gave a value. Most of the measurements are of films or were read off figures, and three doubtful ones were left out. Other studies of three of our worst misses, which we looked for only afterwards, differ from those used by up to tenfold and lie nearer to ours, so these figures may overstate our errors up to twofold."], "members": [{"member": "Lu2Pt (Pnma)", "note": "In HSE06 the program warned of a possible lower state, with a gap or unpaired spins, though true metals can get that warning too. None was searched for. For a field along at least one axis, the Hall coefficient's sign depends on the scattering. In r²SCAN its bands' parts of the mean Hall coefficient for equal paths nearly cancel, so unequal scattering could change even its sign. In r²SCAN its ρλ differs 2.7-fold between directions, so a polycrystal's Hall coefficient can lie far from this mean. In r²SCAN the Hall tensor's terms change sharply with energy, which our row of energies may not resolve, so at 295 K it may be 10% off or more. ", "r²SCAN": -0.478, "PBEsol": -0.255, "LAK": -0.117, "HSE06": -0.595, "r²SCAN with spin–orbit coupling": -1.98}, {"member": "Lu5Pt3 (P6_3/mcm)", "note": "In HSE06 the program warned of a possible lower state, with a gap or unpaired spins, though true metals can get that warning too. None was searched for. For a field along at least one axis, the Hall coefficient's sign depends on the scattering. In r²SCAN its bands' parts of the mean Hall coefficient for equal paths nearly cancel, so unequal scattering could change even its sign. In LAK the Hall tensor's terms change sharply with energy, which our row of energies may not resolve, so at 295 K it may be 10% off or more.", "r²SCAN": 0.419, "PBEsol": 0.648, "LAK": 0.349, "HSE06": 0.454, "r²SCAN with spin–orbit coupling": -0.621}, {"member": "LuPt (Pnma)", "note": "In HSE06 the program warned of a possible lower state, with a gap or unpaired spins, though true metals can get that warning too. None was searched for. For a field along at least one axis, the Hall coefficient's sign depends on the scattering. In r²SCAN its bands' parts of the mean Hall coefficient for equal paths nearly cancel, so unequal scattering could change even its sign.", "r²SCAN": 0.11, "PBEsol": -0.009, "LAK": 0.072, "HSE06": -0.396, "r²SCAN with spin–orbit coupling": 0.107}, {"member": "Lu3Pt4 (R-3)", "note": "In HSE06 the program warned of a possible lower state, with a gap or unpaired spins, though true metals can get that warning too. None was searched for. The mean Hall coefficient's sign depends on the scattering: r²SCAN's for equal paths is the opposite of that for equal times, and so may be wrong. In r²SCAN its bands' parts of the mean Hall coefficient for equal paths nearly cancel, so unequal scattering could change even its sign.", "r²SCAN": 1.48, "PBEsol": 1.83, "LAK": 0.951, "HSE06": 2.74, "r²SCAN with spin–orbit coupling": 0.729}, {"member": "LuPt3 (Pm-3m)", "note": "In HSE06 the program warned of a possible lower state, with a gap or unpaired spins, though true metals can get that warning too. None was searched for.", "r²SCAN": 3.28, "PBEsol": 3.23, "LAK": 3.27, "HSE06": 3.13, "r²SCAN with spin–orbit coupling": 2.74}], "agreement": {"margin": 0.05, "all methods": {"on_each_member's_sign": {"agree": 3, "disagree": 2}, "on_each_pair's_order": {"agree": 9, "disagree": 1}}, "PBEsol against r²SCAN": {"on_each_member's_sign": {"agree": 4, "disagree": 0, "too_close_to_tell": 1}, "on_each_pair's_order": {"agree": 10, "disagree": 0}, "mean_difference": 0.127, "mean_absolute_difference_as_percent_of_the_mean_size": 16.8, "mean_absolute_difference_in_changes_between_members_as_percent_of_their_mean_size": 13.7}, "LAK against r²SCAN": {"on_each_member's_sign": {"agree": 5, "disagree": 0}, "on_each_pair's_order": {"agree": 10, "disagree": 0}, "mean_difference": -0.0572, "mean_absolute_difference_as_percent_of_the_mean_size": 17.5, "mean_absolute_difference_in_changes_between_members_as_percent_of_their_mean_size": 20.7}, "HSE06 against r²SCAN": {"on_each_member's_sign": {"agree": 4, "disagree": 1}, "on_each_pair's_order": {"agree": 10, "disagree": 0}, "mean_difference": 0.104, "mean_absolute_difference_as_percent_of_the_mean_size": 35.9, "mean_absolute_difference_in_changes_between_members_as_percent_of_their_mean_size": 41.8}, "r²SCAN with spin–orbit coupling against r²SCAN": {"on_each_member's_sign": {"agree": 4, "disagree": 1}, "on_each_pair's_order": {"agree": 9, "disagree": 1}, "mean_difference": -0.767, "mean_absolute_difference_as_percent_of_the_mean_size": 66.5, "mean_absolute_difference_in_changes_between_members_as_percent_of_their_mean_size": 39.4}}}, {"quantity": "the mean weak-field Hall coefficient at 295 K, for equal relaxation times, in 1e-10 m³/C", "methods_and_checks": ["Plane-wave PAW DFT, on perfect crystals at zero pressure, some of which may really be disordered, or stable only at another pressure or temperature. The main method is r²SCAN. Every method takes the main one's 0 K lattice. The transport is semiclassical, and the scattering isn't calculated: all states are assumed to have equal times. The mean is a third of the Hall tensor's trace, and is negative for electrons. Our Hall coefficients missed their lab check, which was fixed beforehand for equal paths. In 15 nonmagnetic compounds at room temperature, two of them silicides and none an aluminide, the main method's differed from the measured ones by a median 59%, with one sign wrong, and 5 of 14 elements' signs were wrong too. For equal times the compounds' differed by 57%, with no sign wrong. With the phonons' own scattering they differed by 39%, with no sign wrong, in the 14 that gave a value. Most of the measurements are of films or were read off figures, and three doubtful ones were left out. Other studies of three of our worst misses, which we looked for only afterwards, differ from those used by up to tenfold and lie nearer to ours, so these figures may overstate our errors up to twofold."], "members": [{"member": "Lu2Pt (Pnma)", "note": "In HSE06 the program warned of a possible lower state, with a gap or unpaired spins, though true metals can get that warning too. None was searched for. For a field along at least one axis, the Hall coefficient's sign depends on the scattering. In r²SCAN its bands' parts of the mean Hall coefficient for equal paths nearly cancel, so unequal scattering could change even its sign. In r²SCAN its ρλ differs 2.7-fold between directions, so a polycrystal's Hall coefficient can lie far from this mean. In r²SCAN the Hall tensor's terms change sharply with energy, which our row of energies may not resolve, so at 295 K it may be 10% off or more. ", "r²SCAN": -0.067, "PBEsol": -0.253, "LAK": 0.738, "HSE06": 1.24, "r²SCAN with spin–orbit coupling": -2.25}, {"member": "Lu5Pt3 (P6_3/mcm)", "note": "In HSE06 the program warned of a possible lower state, with a gap or unpaired spins, though true metals can get that warning too. None was searched for. For a field along at least one axis, the Hall coefficient's sign depends on the scattering. In r²SCAN its bands' parts of the mean Hall coefficient for equal paths nearly cancel, so unequal scattering could change even its sign. In LAK the Hall tensor's terms change sharply with energy, which our row of energies may not resolve, so at 295 K it may be 10% off or more.", "r²SCAN": 1.86, "PBEsol": 1.75, "LAK": 1.96, "HSE06": 1.66, "r²SCAN with spin–orbit coupling": 2.81}, {"member": "LuPt (Pnma)", "note": "In HSE06 the program warned of a possible lower state, with a gap or unpaired spins, though true metals can get that warning too. None was searched for. For a field along at least one axis, the Hall coefficient's sign depends on the scattering. In r²SCAN its bands' parts of the mean Hall coefficient for equal paths nearly cancel, so unequal scattering could change even its sign.", "r²SCAN": 1.14, "PBEsol": 1.2, "LAK": 1.01, "HSE06": 0.793, "r²SCAN with spin–orbit coupling": 0.603}, {"member": "Lu3Pt4 (R-3)", "note": "In HSE06 the program warned of a possible lower state, with a gap or unpaired spins, though true metals can get that warning too. None was searched for. The mean Hall coefficient's sign depends on the scattering: r²SCAN's for equal paths is the opposite of that for equal times, and so may be wrong. In r²SCAN its bands' parts of the mean Hall coefficient for equal paths nearly cancel, so unequal scattering could change even its sign.", "r²SCAN": -1.27, "PBEsol": -1.05, "LAK": -1.47, "HSE06": -1.25, "r²SCAN with spin–orbit coupling": -2.63}, {"member": "LuPt3 (Pm-3m)", "note": "In HSE06 the program warned of a possible lower state, with a gap or unpaired spins, though true metals can get that warning too. None was searched for.", "r²SCAN": 2.4, "PBEsol": 2.54, "LAK": 2.4, "HSE06": 2.48, "r²SCAN with spin–orbit coupling": 2.37}], "agreement": {"margin": 0.05, "all methods": {"on_each_member's_sign": {"agree": 4, "disagree": 1}, "on_each_pair's_order": {"agree": 8, "disagree": 2}}, "PBEsol against r²SCAN": {"on_each_member's_sign": {"agree": 5, "disagree": 0}, "on_each_pair's_order": {"agree": 10, "disagree": 0}, "mean_difference": 0.0248, "mean_absolute_difference_as_percent_of_the_mean_size": 10.6, "mean_absolute_difference_in_changes_between_members_as_percent_of_their_mean_size": 11.5}, "LAK against r²SCAN": {"on_each_member's_sign": {"agree": 4, "disagree": 1}, "on_each_pair's_order": {"agree": 10, "disagree": 0}, "mean_difference": 0.115, "mean_absolute_difference_as_percent_of_the_mean_size": 18.3, "mean_absolute_difference_in_changes_between_members_as_percent_of_their_mean_size": 24.2}, "HSE06 against r²SCAN": {"on_each_member's_sign": {"agree": 4, "disagree": 1}, "on_each_pair's_order": {"agree": 9, "disagree": 1}, "mean_difference": 0.172, "mean_absolute_difference_as_percent_of_the_mean_size": 29.0, "mean_absolute_difference_in_changes_between_members_as_percent_of_their_mean_size": 38.7}, "r²SCAN with spin–orbit coupling against r²SCAN": {"on_each_member's_sign": {"agree": 5, "disagree": 0}, "on_each_pair's_order": {"agree": 9, "disagree": 1}, "mean_difference": -0.632, "mean_absolute_difference_as_percent_of_the_mean_size": 75.1, "mean_absolute_difference_in_changes_between_members_as_percent_of_their_mean_size": 82.0}}}, {"quantity": "the transverse magnetoresistance at 295 K, in 10 T and for a path of 10 nm, in %", "methods_and_checks": ["Plane-wave PAW DFT, on perfect crystals at zero pressure, some of which may really be disordered, or stable only at another pressure or temperature. The main method is r²SCAN. Every method takes the main one's 0 K lattice. The transport is semiclassical, and the scattering isn't calculated: all states are assumed to have equal paths. It's a mean over three axes at right angles, and has no lab check."], "members": [{"member": "Lu2Pt (Pnma)", "note": "In HSE06 the program warned of a possible lower state, with a gap or unpaired spins, though true metals can get that warning too. None was searched for.", "r²SCAN": 2.8, "PBEsol": 2.7, "LAK": 3.0, "HSE06": 2.9, "r²SCAN with spin–orbit coupling": 2.6}, {"member": "Lu5Pt3 (P6_3/mcm)", "note": "In HSE06 the program warned of a possible lower state, with a gap or unpaired spins, though true metals can get that warning too. None was searched for.", "r²SCAN": 2.6, "PBEsol": 2.6, "LAK": 2.6, "HSE06": 2.7, "r²SCAN with spin–orbit coupling": 2.2}, {"member": "LuPt (Pnma)", "note": "In HSE06 the program warned of a possible lower state, with a gap or unpaired spins, though true metals can get that warning too. None was searched for.", "r²SCAN": 1.9, "PBEsol": 1.9, "LAK": 1.9, "HSE06": 1.9, "r²SCAN with spin–orbit coupling": 2.0}, {"member": "Lu3Pt4 (R-3)", "note": "In HSE06 the program warned of a possible lower state, with a gap or unpaired spins, though true metals can get that warning too. None was searched for.", "r²SCAN": 2.7, "PBEsol": 2.8, "LAK": 2.7, "HSE06": 2.7, "r²SCAN with spin–orbit coupling": 2.4}, {"member": "LuPt3 (Pm-3m)", "note": "In HSE06 the program warned of a possible lower state, with a gap or unpaired spins, though true metals can get that warning too. None was searched for.", "r²SCAN": 0.88, "PBEsol": 0.88, "LAK": 0.88, "HSE06": 0.85, "r²SCAN with spin–orbit coupling": 0.63}], "agreement": {"margin": 0.01, "all methods": {"on_each_member's_sign": {"agree": 5, "disagree": 0}, "on_each_pair's_order": {"agree": 8, "disagree": 1, "too_close_to_tell": 1}}, "PBEsol against r²SCAN": {"on_each_member's_sign": {"agree": 5, "disagree": 0}, "on_each_pair's_order": {"agree": 9, "disagree": 1}, "mean_difference": 0.0, "mean_absolute_difference_as_percent_of_the_mean_size": 1.8, "mean_absolute_difference_in_changes_between_members_as_percent_of_their_mean_size": 8.6}, "LAK against r²SCAN": {"on_each_member's_sign": {"agree": 5, "disagree": 0}, "on_each_pair's_order": {"agree": 10, "disagree": 0}, "mean_difference": 0.04, "mean_absolute_difference_as_percent_of_the_mean_size": 1.8, "mean_absolute_difference_in_changes_between_members_as_percent_of_their_mean_size": 8.6}, "HSE06 against r²SCAN": {"on_each_member's_sign": {"agree": 5, "disagree": 0}, "on_each_pair's_order": {"agree": 9, "disagree": 0, "too_close_to_tell": 1}, "mean_difference": 0.034, "mean_absolute_difference_as_percent_of_the_mean_size": 2.1, "mean_absolute_difference_in_changes_between_members_as_percent_of_their_mean_size": 7.8}, "r²SCAN with spin–orbit coupling against r²SCAN": {"on_each_member's_sign": {"agree": 5, "disagree": 0}, "on_each_pair's_order": {"agree": 10, "disagree": 0}, "mean_difference": -0.21, "mean_absolute_difference_as_percent_of_the_mean_size": 11.5, "mean_absolute_difference_in_changes_between_members_as_percent_of_their_mean_size": 23.7}}}]}